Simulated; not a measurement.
{"formula": "Ce5Nb2O12", "space_group": "C2/m", "property": "electric field gradients and quadrupole couplings", "method": {"name": "r²SCAN+U (U = 1 eV on Ce)", "program": "dft", "known_error": "In our tests on 74 crystals, none a known magnet or with a U, 83 quadrupole couplings lay typically 10% from the measured ones, but small ones can be far off, and in four salts with nearly degenerate d orbitals Fe's Mössbauer splittings were mostly 1.6 to 3 times too large."}, "notes": ["The gradients are for atoms at rest. Vzz is the tensor's principal value of largest size. A coupling is the size of eQVzz/h, for the isotope's tabulated quadrupole moment Q (Stone, IAEA, INDC(NDS)-0833, 2021). A site's number counts its element's sites in the structure's order.", "Spin–orbit coupling is left out, which can move the gradients at and beside Ce. In our tests it moved some heavy elements' by next to nothing, and Bi's in Bi₂Se₃ by over half.", "The gradients are those of the magnetic state, whose order, uneven filling of the orbitals or slight distortion can give a site a gradient or an asymmetry that the structure's symmetry forbids. Where it makes a site's atoms differ, the largest is given. An NQR line leaves out the hyperfine field of that order, which would split it.", "The remaining notes are on the crystal's structure and ground state.", "In our tests on UO₂, CeO₂ and CeF₃, the gap in r²SCAN+U was about 1 to 3 eV too narrow (against the measured gaps in Chen and Kaltsoyannis, J. Phys. Chem. C 126, 11426, 2022; Lukens et al., Chemical Science, 2023; and Itoh et al., Journal of Luminescence, 2009).", "r²SCAN+U can choose the wrong magnetic order, or give one to a crystal that really has none."], "caution": "Some of these results are doubtful; see the notes after them.", "structure": {"cell": {"a": 12.819, "b": 6.078, "c": 7.768, "beta": 107.63}, "sites": [["Ce", "2a", 0, 0, 0], ["Ce", "4i", 0.3086, 0, 0.1403], ["Ce", "4i", 0.3101, 0, 0.671], ["Nb", "4h", 0, 0.231, 0.5], ["O", "4i", -0.0012, 0, 0.3103], ["O", "4i", 0.4994, 0, 0.6755], ["O", "8j", 0.1559, 0.2507, 0.0773], ["O", "8j", 0.1593, 0.2621, 0.5789]], "relaxed_in": "r²SCAN+U (U = 1 eV on Ce)", "starting_structure": "a calculated one from the Alexandria database"}, "values": {"sites": {"Ce1": {"Vzz_1e21_V_per_m2": null}, "Ce2": {"Vzz_1e21_V_per_m2": null}, "Ce3": {"Vzz_1e21_V_per_m2": null}, "Nb": {"Vzz_1e21_V_per_m2": -7.45, "asymmetry": 0.25, "Vzz_axis": "towards a neighbouring O", "isotope": "93Nb", "quadrupole_coupling_size_MHz": 57.7, "highest_NQR_line_MHz": 9.56}, "O1": {"Vzz_1e21_V_per_m2": 1.77, "asymmetry": 0.81, "isotope": "17O", "quadrupole_coupling_size_MHz": 1.1, "highest_NQR_line_MHz": 0.3}, "O2": {"Vzz_1e21_V_per_m2": 1.85, "asymmetry": 0.44, "isotope": "17O", "quadrupole_coupling_size_MHz": 1.15, "highest_NQR_line_MHz": 0.332}, "O3": {"Vzz_1e21_V_per_m2": -0.48, "asymmetry": 0.39, "isotope": "17O", "quadrupole_coupling_size_MHz": 0.298, "highest_NQR_line_MHz": 0.087}, "O4": {"Vzz_1e21_V_per_m2": -1.6, "asymmetry": 0.83, "isotope": "17O", "quadrupole_coupling_size_MHz": 0.989, "highest_NQR_line_MHz": 0.269}}}, "ground_state": {"method": "r²SCAN+U", "program": "dft", "energy_above_hull_meV_per_atom": 14, "magnetic_order": "antiferromagnetic", "kind_of_order_is_decided_in_this_method": false}, "notes_on_the_results": {"notes": ["In 10²¹ V/m², Vzz comes out as −12.0 (asymmetry 0.67) at Ce1, +1.09 (asymmetry 0.63) at Ce2 and +2.13 (asymmetry 0.15) at Ce3. That isn't given as a value, since the f shell may be partly filled, and this calculation can't be relied on for which of its orbitals are filled.", "By Löwdin's projections, Nb's d orbitals hold 3.21 electrons, and dxy + dx²−y² − (dxz + dyz)/2 − dz² is +0.24, with z along the axis of Vzz. These counts move charge from anions to cations, so they compare only between sites with like neighbours, and to about 0.03 electron. A positive imbalance makes Vzz more positive, but uneven p orbitals, which aren't counted, often outweigh it.", "Where the asymmetry is near 1, Vzz's sign and axis say little.", "The remaining notes are on the crystal's structure and ground state.", "The magnetic order is undecided, since the lowest states are too close to rank with confidence.", "The electrons with a U may settle in several states, and this is the lowest that a search found in this cell."]}, "run_times": {"this_property": ["r²SCAN+U single point with electric field gradients, 2 runs (38 atoms, 72 k-points, spin-polarised): 6.7 to 6.9 min each on 16 vCPUs (AMD EPYC).", "r²SCAN+U single point (38 atoms, 72 k-points, spin-polarised): 7.3 min on 16 vCPUs (AMD EPYC).", "Together these used 5.6 vCPU-hours."]}}